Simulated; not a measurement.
{"series": "Ir(C2H5)(CO)3* → Ir(C2H4)(CO)3* + H*, on the clean faces of conductors", "what_changes": "the face", "about": "These values are gathered from the members' own records, and the series may have further members that aren't given here. A pair of members is compared in the methods that have both. The methods disagree on it if two put it in opposite orders, each by more than any stated margin, and it's otherwise too close to tell if one is within that margin. Signs are counted likewise. A percentage is null where the mean size is within the margin. Agreement between methods doesn't show that they're right.", "quantities": [{"quantity": "the reaction's energy, in eV", "methods_and_checks": ["Plane-wave PAW DFT. rev-vdW-DF2 made the structures and vibrations, from starts that learned potentials proposed, and r²SCAN+rVV10, optB88-vdW and RPBE are single points on those structures. optB88-vdW is close kin to rev-vdW-DF2, so their agreement shows little, and RPBE has no dispersion, so it binds large fragments too weakly. A star marks what is adsorbed. Each fragment is alone in its cell on a clean face, where a film that grows is crowded and rough. Energies are electronic, with no zero-point energy unless they say so. Against 9 binding energies of H, O and small molecules on Ru, Rh and Ir, derived from measurements, the mean absolute error was 0.33 eV (29% of the mean size) in rev-vdW-DF2, 0.49 (43%) in r²SCAN+rVV10, 0.33 (29%) in optB88-vdW and 0.29 (25%) in RPBE. In rev-vdW-DF2, all of them were too strong. RPBE's error is mostly that of NH₃ and two alkanes, which it binds too weakly or not at all. In rev-vdW-DF2, 7 differences between them of over 0.2 eV (0.61 on average) were 25% off, and 100% had the right sign. So rev-vdW-DF2 missed our pass mark (0.2 eV and 25%, with differences under 50% off and 85% right in sign). Trends between faces are barely tested. No measured case had a halogen, a precursor or a large ligand, or was on Mo or a compound. In all 26 whole reactions that were checked against tabulated enthalpies (of metal halides, carbonyls and RuO₄), all four methods put the way from the gaseous precursor to the film too far uphill, by a mean 1.6 to 1.9 eV a molecule (47% to 57% of the mean size). Their spread doesn't show this error, and how it's shared among the steps is unknown."], "members": [{"member": "Ir(111)", "note": "Ir(C2H5)(CO)3* has a ligand that touches its Ir only by another atom than the usual C, which is 2.69 Å away. Ir(C2H4)(CO)3* has a ligand that touches its Ir only by another atom than the usual C, which is 2.73 Å away.", "rev-vdW-DF2": -0.36, "r²SCAN+rVV10": -0.41, "optB88-vdW": -0.32, "RPBE": -0.23}, {"member": "IrAl(110)", "rev-vdW-DF2": -0.34, "r²SCAN+rVV10": -0.37, "optB88-vdW": -0.25, "RPBE": -0.13}], "agreement": {"margin": 0.05, "all methods but RPBE": {"on_each_member's_sign": {"agree": 2, "disagree": 0}, "on_each_pair's_order": {"agree": 0, "disagree": 0, "too_close_to_tell": 1}}, "all methods": {"on_each_member's_sign": {"agree": 2, "disagree": 0}, "on_each_pair's_order": {"agree": 0, "disagree": 0, "too_close_to_tell": 1}}, "r²SCAN+rVV10 against rev-vdW-DF2": {"on_each_member's_sign": {"agree": 2, "disagree": 0}, "on_each_pair's_order": {"agree": 0, "disagree": 0, "too_close_to_tell": 1}, "mean_difference": -0.04, "mean_absolute_difference_as_percent_of_the_mean_size": 11.4, "mean_absolute_difference_in_changes_between_members_as_percent_of_their_mean_size": null}, "optB88-vdW against rev-vdW-DF2": {"on_each_member's_sign": {"agree": 2, "disagree": 0}, "on_each_pair's_order": {"agree": 0, "disagree": 0, "too_close_to_tell": 1}, "mean_difference": 0.065, "mean_absolute_difference_as_percent_of_the_mean_size": 18.6, "mean_absolute_difference_in_changes_between_members_as_percent_of_their_mean_size": null}, "RPBE against rev-vdW-DF2": {"on_each_member's_sign": {"agree": 2, "disagree": 0}, "on_each_pair's_order": {"agree": 0, "disagree": 0, "too_close_to_tell": 1}, "mean_difference": 0.17, "mean_absolute_difference_as_percent_of_the_mean_size": 48.6, "mean_absolute_difference_in_changes_between_members_as_percent_of_their_mean_size": null}}}, {"quantity": "the barrier, as the rise from the reactants to the highest of them, the top and the products, in eV", "methods_and_checks": ["Plane-wave PAW DFT. rev-vdW-DF2 made the structures and vibrations, from starts that learned potentials proposed, and r²SCAN+rVV10, optB88-vdW and RPBE are single points on those structures. optB88-vdW is close kin to rev-vdW-DF2, so their agreement shows little, and RPBE has no dispersion, so it binds large fragments too weakly. A star marks what is adsorbed. Each fragment is alone in its cell on a clean face, where a film that grows is crowded and rough. Energies are electronic, with no zero-point energy unless they say so. Against 15 barriers of small molecules on Ru, Rh, Ir and NiAl, derived from measurements (three are those of functionals that match molecular beams, one of them RPBE), the mean absolute error was 0.41 eV (46% of the mean size) in rev-vdW-DF2, 0.50 (55%) in r²SCAN+rVV10, 0.35 (39%) in optB88-vdW and 0.16 (18%) in RPBE. On average rev-vdW-DF2 put the 7 from the gas 0.56 eV (77%) too low, the 5 splittings on the surface 0.29 eV (31%) too low and the 3 recombinations 0.28 eV (22%) too high. In rev-vdW-DF2, 29 differences between them of over 0.2 eV (0.87 on average) were 58% off, and 86% had the right sign. So rev-vdW-DF2 missed our pass mark (0.2 eV and 25%, with differences under 50% off and 85% right in sign). RPBE met it. Trends between faces are barely tested. No measured case had a halogen, a precursor or a large ligand, or was on Mo or a silicide. In all 26 whole reactions that were checked against tabulated enthalpies (of metal halides, carbonyls and RuO₄), all four methods put the way from the gaseous precursor to the film too far uphill, by a mean 1.6 to 1.9 eV a molecule (47% to 57% of the mean size). Their spread doesn't show this error, and how it's shared among the steps is unknown."], "members": [{"member": "Ir(111)", "note": "On the lowest proposed path DFT couldn't converge this step's saddle, so the barrier is only an estimate, which may be too high or too low. Further bonds part past its top. Ir(C2H5)(CO)3* has a ligand that touches its Ir only by another atom than the usual C, which is 2.69 Å away. Ir(C2H4)(CO)3* has a ligand that touches its Ir only by another atom than the usual C, which is 2.73 Å away.", "rev-vdW-DF2": 0.38, "r²SCAN+rVV10": 0.35, "optB88-vdW": 0.43, "RPBE": 0.56}, {"member": "IrAl(110)", "rev-vdW-DF2": 0.84, "r²SCAN+rVV10": 0.75, "optB88-vdW": 0.97, "RPBE": 1.08}], "agreement": {"margin": 0.05, "all methods but RPBE": {"on_each_member's_sign": {"agree": 2, "disagree": 0}, "on_each_pair's_order": {"agree": 1, "disagree": 0}}, "all methods": {"on_each_member's_sign": {"agree": 2, "disagree": 0}, "on_each_pair's_order": {"agree": 1, "disagree": 0}}, "r²SCAN+rVV10 against rev-vdW-DF2": {"on_each_member's_sign": {"agree": 2, "disagree": 0}, "on_each_pair's_order": {"agree": 1, "disagree": 0}, "mean_difference": -0.06, "mean_absolute_difference_as_percent_of_the_mean_size": 9.8, "mean_absolute_difference_in_changes_between_members_as_percent_of_their_mean_size": 13.0}, "optB88-vdW against rev-vdW-DF2": {"on_each_member's_sign": {"agree": 2, "disagree": 0}, "on_each_pair's_order": {"agree": 1, "disagree": 0}, "mean_difference": 0.09, "mean_absolute_difference_as_percent_of_the_mean_size": 14.8, "mean_absolute_difference_in_changes_between_members_as_percent_of_their_mean_size": 17.4}, "RPBE against rev-vdW-DF2": {"on_each_member's_sign": {"agree": 2, "disagree": 0}, "on_each_pair's_order": {"agree": 1, "disagree": 0}, "mean_difference": 0.21, "mean_absolute_difference_as_percent_of_the_mean_size": 34.4, "mean_absolute_difference_in_changes_between_members_as_percent_of_their_mean_size": 13.0}}}]}